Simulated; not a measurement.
{"formula": "La3NbO7", "space_group": "C222_1", "property": "surface energy and band edges", "of": {"face": "(0 1 1)", "termination": "O, with O at 0.27 Å and O at 0.36 Å beneath it as cut"}, "method": {"name": "r²SCAN on a slab, with HSE06 for the band edges that are marked so", "program": "dft", "known_error": "In our tests on ten faces, ionisation energies were on average 0.4 eV off in HSE06 and 0.8 in r²SCAN, and up to 1.1 and 1.7 too low (MgO), and seven faces' affinities 0.3 and 0.4 eV off on average, and up to 0.9 and 1.2; the surface energy is untested."}, "notes": ["The band edges are the crystal's own, and leave out the face's states in the gap.", "The cut breaks 11.4 La–O (2.42 to 2.53 Å) and 1.9 Nb–O (2.04 Å) bonds per nm², for the two new faces together.", "The slab is bare and stoichiometric. A learned potential (PET-OMat) chose its cut and starting positions, from which r²SCAN relaxed it, with its middle held. A reconstruction may have been missed.", "The remaining notes are on the crystal's structure and ground state.", "In a wide-gap oxide of Ti, V, Nb, Ta, Mo or W, the gap in r²SCAN is typically 0 to 15% below the measured edge of absorption, by our tests."], "caution": "Some of these results are doubtful; see the notes after them.", "values": {"surface_energy_J_per_m2": 0.77, "ionisation_energy_eV": 6.0, "electron_affinity_eV": 2.5, "ionisation_energy_hse06_eV": 6.68, "electron_affinity_hse06_eV": 2.18, "gap_at_face_eV": 3.31, "filled_surface_states_above_valence_top_eV": 0.19, "tensile_surface_stress_averaged_over_directions_N_per_m": 1.4, "outer_atoms_move_out_from_slab_middle_A": {"O": -0.11}}, "structure": {"cell": {"a": 7.774, "b": 11.052, "c": 7.824}, "sites": [["La", "4a", 0.0198, 0, 0], ["La", "8c", 0.2339, 0.2672, 0.7556], ["Nb", "4a", 0.5009, 0, 0], ["O", "4b", 0, 0.1285, 0.25], ["O", "4b", 0, 0.552, 0.25], ["O", "4b", 0, 0.8655, 0.25], ["O", "8c", 0.1779, 0.3772, 0.0333], ["O", "8c", 0.1963, 0.38, 0.478]], "relaxed_in": "r²SCAN", "starting_structure": "a calculated one from the Alexandria database", "slab": {"atoms": 132, "thickness_A": 19.2, "surface_cell": {"a": 7.77, "b": 13.54, "gamma": 90.0}}}, "ground_state": {"method": "r²SCAN", "program": "dft", "energy_above_hull_meV_per_atom": 8, "magnetic_order": "none"}, "notes_on_the_results": {"notes": ["Relaxing moves O atoms by up to 1.1 Å, so the values are of a face that has rearranged, and may no longer end as it was cut.", "The remaining notes are on the crystal's structure and ground state.", "The crystal lies 8 meV per atom above another structure of this formula, a measured one (COD 1001651) in space group Pnma."]}, "run_times": {"this_property": ["The learned potential PET-OMat, first guess at the structure, which DFT may not use (22 atoms): 9 s on 4 vCPUs (AMD EPYC).", "The learned potential PET-OMat, screening and relaxations of candidate slabs, 3 runs (at most 128 atoms): from 2.8 min (1 face) to 8.3 min (13 faces) on 16 vCPUs, summing to 15 min.", "r²SCAN relaxation in a fixed cell, 6 runs (cell with vacuum): from 40 s (44 atoms, 9 k-points, 7 steps) to 4.5 min (132 atoms, 6 k-points, 7 steps) on 16 vCPUs, summing to 9.6 min.", "r²SCAN single point, 10 runs (cell with vacuum): from 14 s (88 atoms, 2 k-points) to 2.8 min (132 atoms, 6 k-points) on 16 vCPUs, summing to 9.8 min.", "r²SCAN single point, 4 runs: from 29 s (22 atoms, 36 k-points) to 67 s (22 atoms, 48 k-points) on 4 vCPUs (Intel Xeon), summing to 2.7 min.", "r²SCAN single point with band energies, 3 runs (cell with vacuum): from 2.2 min (66 atoms, 9 k-points, bands at 20 k-points) to 5.5 min (132 atoms, 6 k-points, bands at 14 k-points) on 16 vCPUs (Intel Xeon), summing to 11 min.", "r²SCAN single point with band energies (22 atoms, 3×3×3 k-mesh, bands at 1 k-point): 31 s on 4 vCPUs (Intel Xeon).", "HSE06 single point with band energies (22 atoms, 3×3×3 k-mesh, bands at 5 k-points): 40 s on 16 vCPUs (Intel Xeon).", "HSE06 single point, 3 runs (cell with vacuum): from 30 s (44 atoms, 4 k-points) to 7.0 min (88 atoms, 2 k-points) on 16 vCPUs, summing to 8.8 min.", "Together these used 15 vCPU-hours.", "These runs were for 3 cuts of its faces together."]}}